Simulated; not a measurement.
{"material": "MoIr on GaN(000-1)", "family": "contacts to nitride semiconductors", "design": {"semiconductor": "GaN", "face": "(000-1)", "contact": "MoIr"}, "name": "MoIr on GaN(000-1)", "semiconductor": "GaN", "semiconductor_face": "(000-1)", "contact": "MoIr", "contact_structure": "relaxed from COD 1523679", "contact_space_group": "Pmma", "spin": "none, so any magnetic order is left out", "terminating_element": null, "segregated_element": null, "method": "Periodic cells of alternating semiconductor and contact, each with two interfaces and its own orientation of the contact, which takes the strain. The learned potential PET-MAD chose each cell's endings and arrangement. Our DFT code then relaxed all but the semiconductor's middle in r²SCAN (PAW, 480 eV). A barrier joins r²SCAN's Fermi level to the bulk's HSE06 band edges through the electrostatic potential in that middle, with spin–orbit coupling in the valence edge. It is the named face's, and the interface energy is the mean of that face's and the opposite one's. The interface energy is against the bulk semiconductor and the strained contact, whose strain energy is the learned potential's, at the chemical potentials given, which are in the middle of any range that is left free, and against the pure element for any added atoms. That with no reservoir has each cell at the potentials that favour it least, of those that the two crystals allow. A relaxation has settled once its forces are under 0.12 eV/Å and the next step promises under 0.03 eV, or once they are under 0.35 eV/Å and two steps have gained under 0.03 eV.", "check_against_measurements": {"summary": "This method failed its comparison with measurements on such contacts. Against published electron barriers of 13 contacts on GaN and AlN, it was 1.16 eV off (root mean square), though studies of n-type and p-type layers differ by more than that among themselves. Within one study, the difference between two contacts was 1.00 eV off, which is worse than the 0.42 eV of predicting none. AlGaN₂, BN, most compounds and interface energies are unchecked. That comparison came before the search was made to favour stoichiometric faces, and a rerun of most of its cases was still worse than predicting none. The calculated gaps of GaN and AlN are 3.15 and 5.61 eV, against a measured 3.43 (Liu et al., MRS Proceedings) and 6.02 (Physical Review B 82, 075208, 2010). So these values are this method's, and aren't known to be a real contact's.", "properties": {}}, "notes": ["with one cell, the barrier is that of the arrangement found, and another search could give a different one", "on this polar face the barrier is rough, as the potential's slope in the semiconductor's middle is followed in a straight line to the face", "every interface is clean and at 0 K; the search lets the outer 3 to 4 Å of each crystal mix, which for a reactive metal can take up most or all of the contact, as that may be only 11 Å thick", "the search is short and can miss the lowest arrangement, and the barriers have no image lowering or band bending", "the k-mesh is shifted to leave out the zone's centre, so states at a band's very edge aren't sampled; a negative barrier means that the Fermi level lies in the band, and its size is rough", "VASP supplied the band edges' small steps from the k-mesh to the true extrema, and the spin–orbit shift", "in choosing the cells, any more or less N than a stoichiometric face has was priced at whichever end of the semiconductor's range of chemical potentials favours it least", "the search could add or remove outer atoms, so the element that meets the contact needn't be the one that usually ends this face"], "electron_barrier_eV": 0.61, "hole_barrier_eV": 2.54, "hse06_band_gap_eV": 3.15, "interface_energy_J_per_m2": 2.23, "interface_energy_with_no_reservoir_J_per_m2": 2.23, "values_are": "means over the cells", "cells_without_a_result": 0, "barrier_standard_error_eV": 0.27, "barrier_standard_error_is": "from the 0.27 eV by which such a contact's cells usually scatter", "chemical_potentials_against_the_elements_eV": {"Ga": -0.65, "N": -0.65, "Mo": -0.34, "Ir": -0.34}, "cells": [{"contact_face": "(100)", "contact_strains_percent": [0.1, -0.7], "area_angstrom2": 26.4, "formula": "Ga24Ir14Mo14N24", "electron_barrier_eV": 0.61, "hole_barrier_eV": 2.54, "interface_energy_J_per_m2": 2.23, "rough_electron_barrier_at_the_opposite_face_eV": 1.8, "k_mesh": [6, 6, 1], "largest_force_eV_per_angstrom": 0.099, "relaxation_settled": true, "thickest_mixed_layer_angstrom": 0.0, "contact_atoms": 28, "contact_atoms_over_3.6_angstrom_from_the_semiconductors": 20, "structure_from_the_learned_potential": {"lattice_angstrom": [[4.783, 2.761, 0.0], [-4.783, 2.761, 0.0], [-3.216, 0.37, 36.58]], "species": ["Mo", "Mo", "Ir", "Ir", "Mo", "Ir", "Ir", "Mo", "Ga", "N", "Ga", "Ga", "N", "N", "Ga", "Ga", "Ga", "N", "N", "N", "Ga", "Ga", "Ga", "N", "N", "N", "Ga", "Ga", "Ga", "N", "N", "N", "Ga", "Ga", "Ga", "N", "N", "N", "Ga", "Ga", "Ga", "N", "N", "N", "Ga", "Ga", "Ga", "N", "N", "N", "Ga", "Ga", "Ga", "N", "N", "N", "Ir", "Mo", "Mo", "Ir", "Mo", "Ir", "Mo", "Ir", "Mo", "Mo", "Ir", "Ir", "Mo", "Mo", "Ir", "Ir", "Mo", "Mo", "Ir", "Ir"], "cartesian_positions_angstrom": [[2.559, 1.705, -12.774], [0.183, 0.357, -12.779], [0.167, 3.115, -12.783], [-2.21, 1.719, -12.792], [0.954, 4.5, -10.67], [3.396, 3.038, -10.614], [1.01, 1.671, -10.59], [-1.386, 3.069, -10.614], [1.563, 0.932, -8.177], [-1.614, 2.757, -7.507], [3.178, 3.662, -8.158], [0.001, 3.657, -8.114], [1.588, 2.756, -7.431], [-0.0, -0.017, -7.446], [-1.599, 2.762, -5.517], [0.003, -0.004, -5.501], [1.595, 2.758, -5.492], [-3.188, 3.677, -4.87], [3.189, 3.683, -4.875], [-0.006, 3.676, -4.871], [-3.188, 3.682, -2.917], [3.188, 3.682, -2.917], [0.0, 3.682, -2.917], [-1.594, 2.761, -2.277], [0.0, 0.0, -2.277], [1.594, 2.761, -2.277], [-1.594, 2.761, -0.32], [0.0, 0.0, -0.32], [1.594, 2.761, -0.32], [-3.188, 3.682, 0.32], [3.188, 3.682, 0.32], [0.0, 3.682, 0.32], [-3.188, 3.682, 2.277], [3.188, 3.682, 2.277], [0.0, 3.682, 2.277], [-1.594, 2.761, 2.917], [0.0, 0.0, 2.917], [1.594, 2.761, 2.917], [-1.591, 2.766, 4.855], [0.001, 0.0, 4.86], [1.592, 2.766, 4.861], [-3.186, 3.682, 5.509], [3.19, 3.687, 5.506], [-0.003, 3.684, 5.527], [-1.593, 0.936, 7.438], [-3.179, 3.683, 7.441], [-0.01, 3.679, 7.472], [1.615, 2.762, 8.085], [-0.002, 0.022, 8.101], [-1.614, 2.752, 8.144], [1.584, 2.762, 10.005], [0.019, 5.506, 10.015], [-1.61, 2.763, 10.1], [0.013, 3.671, 10.556], [1.573, 0.972, 10.808], [3.202, 3.629, 10.866], [0.108, 3.557, 12.665], [2.494, 2.11, 12.68], [0.173, 0.796, 12.698], [-2.193, 2.007, 12.753], [1.704, 3.442, 14.841], [-0.668, 4.9, 14.83], [-0.612, 2.122, 14.847], [-3.035, 3.469, 14.844], [2.57, 2.054, 17.117], [0.176, 0.672, 17.117], [-2.209, 2.038, 17.095], [0.178, 3.429, 17.096], [-0.647, 2.094, 19.318], [1.743, 3.474, 19.32], [-3.041, 3.482, 19.326], [-0.65, 4.863, 19.327], [2.568, 2.059, 21.538], [0.172, 0.674, 21.532], [-2.211, 2.044, 21.546], [0.182, 3.415, 21.552]]}, "structure_relaxed_in_r2scan": {"lattice_angstrom": [[4.783, 2.761, 0.0], [-4.783, 2.761, 0.0], [-3.211, 0.415, 36.604]], "species": ["Mo", "Mo", "Ir", "Ir", "Mo", "Ir", "Ir", "Mo", "Ga", "N", "Ga", "Ga", "N", "N", "Ga", "Ga", "Ga", "N", "N", "N", "Ga", "Ga", "Ga", "N", "N", "N", "Ga", "Ga", "Ga", "N", "N", "N", "Ga", "Ga", "Ga", "N", "N", "N", "Ga", "Ga", "Ga", "N", "N", "N", "Ga", "Ga", "Ga", "N", "N", "N", "Ga", "Ga", "Ga", "N", "N", "N", "Ir", "Mo", "Mo", "Ir", "Mo", "Ir", "Mo", "Ir", "Mo", "Mo", "Ir", "Ir", "Mo", "Mo", "Ir", "Ir", "Mo", "Mo", "Ir", "Ir"], "cartesian_positions_angstrom": [[2.507, 1.746, -12.785], [0.125, 0.397, -12.759], [0.129, 3.148, -12.807], [-2.257, 1.756, -12.821], [0.935, 4.521, -10.713], [3.351, 3.068, -10.603], [0.975, 1.693, -10.568], [-1.418, 3.1, -10.669], [1.56, 0.936, -8.173], [-1.612, 2.761, -7.505], [3.179, 3.659, -8.143], [-0.001, 3.665, -8.14], [1.585, 2.761, -7.433], [0.001, -0.013, -7.442], [-1.595, 2.764, -5.525], [0.006, -0.003, -5.505], [1.593, 2.76, -5.499], [-3.182, 3.679, -4.863], [3.19, 3.688, -4.87], [-0.005, 3.679, -4.864], [-3.188, 3.682, -2.917], [3.188, 3.682, -2.917], [0.0, 3.682, -2.917], [-1.594, 2.761, -2.277], [0.0, 0.0, -2.277], [1.594, 2.761, -2.277], [-1.594, 2.761, -0.32], [0.0, 0.0, -0.32], [1.594, 2.761, -0.32], [-3.188, 3.682, 0.32], [3.188, 3.682, 0.32], [0.0, 3.682, 0.32], [-3.188, 3.682, 2.277], [3.188, 3.682, 2.277], [0.0, 3.682, 2.277], [-1.594, 2.761, 2.917], [0.0, 0.0, 2.917], [1.594, 2.761, 2.917], [-1.589, 2.756, 4.861], [0.003, -0.009, 4.865], [1.595, 2.756, 4.867], [-3.183, 3.672, 5.505], [3.193, 3.677, 5.502], [-0.0, 3.673, 5.522], [-1.587, 0.918, 7.445], [-3.176, 3.665, 7.449], [-0.004, 3.666, 7.477], [1.615, 2.745, 8.076], [0.005, 0.002, 8.094], [-1.605, 2.738, 8.132], [1.591, 2.752, 10.016], [0.02, 5.495, 10.033], [-1.602, 2.742, 10.112], [0.016, 3.656, 10.572], [1.576, 0.953, 10.788], [3.202, 3.616, 10.824], [0.108, 3.56, 12.727], [2.517, 2.174, 12.712], [0.123, 0.8, 12.741], [-2.238, 2.082, 12.798], [1.693, 3.514, 14.886], [-0.698, 4.956, 14.873], [-0.663, 2.167, 14.882], [-3.081, 3.554, 14.875], [2.531, 2.127, 17.137], [0.14, 0.752, 17.13], [-2.242, 2.113, 17.115], [0.15, 3.491, 17.106], [-0.675, 2.16, 19.35], [1.717, 3.54, 19.336], [-3.071, 3.549, 19.34], [-0.677, 4.928, 19.349], [2.536, 2.128, 21.535], [0.142, 0.745, 21.536], [-2.239, 2.103, 21.578], [0.158, 3.475, 21.588]]}}], "run_times": ["structure search with the learned potential PET-MAD, 2 runs (76 to 96 atoms): 458 to 636 s each on 16 vCPUs (AMD EPYC).", "r²SCAN relaxation in our DFT code (76 atoms): 251 s on 16 vCPUs (Intel Xeon).", "r²SCAN single point in our DFT code (76 atoms): 331 s on 16 vCPUs (AMD EPYC)."]}